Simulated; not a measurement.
{"formula": "PuCl4", "space_group": "Cmmm", "property": "orbital make-up of the electronic states", "method": {"name": "r²SCAN+rVV10, with Löwdin's projections of the states", "program": "our DFT code", "known_error": "In our tests on 61 crystals, our DFT code and VASP agreed within 0.05 eV on a centre and 1 point on a share nine times in ten, but another choice of orbitals often changes a share by 10 to 60% of itself, and typically moves a centre by 0.1 eV, or by 0.3 for an early metal's d and 0.7 for a metal's p."}, "notes": ["Our DFT code projects the states on free atoms' orbitals, made orthogonal by Löwdin's method, and our own script averages over energy, so counts and shares are approximate.", "A shell's centre is the mean energy of the middle 80% of its filled states, over all its element's atoms, and its marks are the means around their 10% and 90% points. Its count includes its share of the bonds, so a formally empty shell has one too.", "Energies are from the valence-band top, and states are counted down to −12 eV, or −17 for Pu 6d and Cl 3p. A shell may have gaps between its marks, so its centre is a mean and needn't be a level. Weight in a distant band can pull a mark far out, and the centre too.", "In reality the 5f states of Pu are much changed by spin–orbit coupling and by correlation, which are left out, so their figures are only a rough guide.", "The shares of the highest filled and the lowest empty state are means over any states that are degenerate with them. Those within 0.3 eV can differ, since a flatter band nearby can outweigh that state.", "The rest of the states lies in shells that aren't named, such as most elements' outer s, or in no orbital, as between the atoms. Most metals' empty p shells aren't projected on, so their neighbours' counts and shares take in part of that weight.", "The d shell of Pu is wide enough to take in part of the neighbours' states, so its weight in the filled states can be too high.", "The remaining notes are on the crystal's structure and ground state.", "A partly filled 5f shell has several states in r²SCAN, and a calculation can end in one that is up to 0.1 eV per atom above the lowest, with another gap and another ranking of the magnetic orders.", "r²SCAN puts the filled 5f levels of plutonium too high and the empty ones too low, so the real gap may be much wider than r²SCAN's, as it was by 1.5 to 2 eV in our tests of three dioxides.", "r²SCAN+rVV10 can choose the wrong magnetic order, or give one to a crystal that really has none."], "caution": "The crystal's structure or ground state is in some doubt; see the notes after the results.", "values": {"filled_shells": {"Pu 6d": {"electrons_per_atom": 2.1, "centre_eV": null, "lower_mark_eV": null, "upper_mark_eV": -1.7}, "Pu 5f": {"electrons_per_atom": 5.0, "centre_eV": -1.12, "lower_mark_eV": -2.3, "upper_mark_eV": -0.2}, "Cl 3p": {"electrons_per_atom": 5.2, "centre_eV": -2.03, "lower_mark_eV": -3.4, "upper_mark_eV": -0.8}}, "shares_within_0.3_eV_of_the_valence_band_top_percent": {"Pu 5f": 67, "Cl 3p": 31, "the rest": 2}, "shares_within_0.3_eV_of_the_conduction_band_bottom_percent": {"Pu 5f": 80, "Cl 3p": 18, "Pu 6d": 1, "the rest": 2}, "shares_of_the_highest_filled_state_percent": {"Pu 5f": 69, "Cl 3p": 30, "the rest": 2}, "shares_of_the_lowest_empty_state_percent": {"Pu 5f": 90, "Cl 3p": 8, "the rest": 1}, "other_spins_edge_below_the_valence_band_top_eV": 0.62, "other_spins_edge_above_the_conduction_band_bottom_eV": 1.26, "top_and_bottom_have_opposite_spins": false}, "structure": {"cell": {"a": 8.68, "b": 7.87, "c": 4.172}, "sites": [["Pu", "2a", 0, 0, 0], ["Cl", "4g", 0.2877, 0, 0], ["Cl", "4j", 0, 0.2142, 0.5]], "relaxed_in": "r²SCAN+rVV10", "starting_structure": "a calculated one from the Open Quantum Materials Database"}, "ground_state": {"method": "r²SCAN+rVV10", "program": "our DFT code", "energy_above_hull_meV_per_atom": 65, "magnetic_order": "ferromagnetic", "kind_of_order_is_decided_in_this_method": false}, "notes_on_the_results": {"notes": ["Part of Pu 6d lies far down, among the s bands, which pull its lower mark down to −14.4 eV, and can pull its centre too, which comes out at −5.32 eV, so neither is given as a value.", "The remaining notes are on the crystal's structure and ground state.", "The crystal lies 65 meV per atom above another structure of this formula, one built by analogy with a form of ThCl₄, in space group C2/c.", "The ground state's moments on plutonium are the spins alone, without the orbital moments that spin–orbit coupling brings. The real moments on plutonium, and their order, may be quite different, or they may vanish.", "The magnetic order is undecided, since the lowest states are too close to rank with confidence.", "The gap depends on the order: in r²SCAN+rVV10 and on the same k-points, another state, with opposed spins and no net moment, has a gap that is 0.13 eV wider."]}, "run_times": {"this_property": ["Our DFT code, r²SCAN+rVV10 single point with density of states (5 atoms, 150 k-points, 1,300-point k-mesh for the density of states, spin-polarised): 18 s on 16 vCPUs (Intel Xeon)."]}}